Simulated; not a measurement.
{"material": "amorphous Ta₀.₆Ti₀.₄O₂.₃ on monolayer MoTe₂", "family": "amorphous insulators on monolayer channels", "design": {"channel": "MoTe2", "host": "Ta", "guest": "Ti", "share": 0.4, "nitrogen": 0}, "what": "one periodic stack of amorphous Ta₀.₆Ti₀.₄O₂.₃ and monolayer MoTe₂, with two interfaces", "formula": "Mo12Ta24Ti16H8O96Te24", "method": "A stack is periodic, with one perfect trigonal prismatic sheet of 12 formula units between the two faces of a film of the insulator. The film was melted and quenched alone by the learned potential PET-MAD, with every mass set to 25 u, and four hydrogens on each face, which extra anions balance (two H₂O in an oxide). Restraints kept it within 21 Å, the anions apart, and each hydrogen on an anion near its face. That potential, with D3's dispersion, laid the sheet on the film and set the stack's height. Then r²SCAN+rVV10 relaxed its atoms for up to about eight steps at Γ, and r²SCAN at one other k-point lined up the sheet and the film's middle by the potentials at their atoms. The insulator's edges are medians over 6 cells of the glass alone, which PET-MAD quenched and r²SCAN relaxed. They are from PBE0 with 1/ε∞ of exact exchange, in one snapshot of PET-MAD's zero-point and 300 K vibrations. The sheet is cut from the 2H crystal, as r²SCAN+rVV10 relaxes that. Its edges are the free sheet's in HSE06, each moved as spin–orbit coupling moves r²SCAN's. The code is our DFT code, but for the crystal, the spin–orbit shifts and the glass's ε∞, which are VASP's.", "check_against_measurements": {"summary": "This method failed its check, against 20 barriers for holes by photoemission on MoS₂ and WS₂ of one or more layers. A change of insulator was 1.31 eV off (root mean square), where 0.5 was allowed and predicting no change gives 1.28. The values were 1.0 eV off, and the worst, one each of TiO₂ and ZnO, 2.5 eV. Three changes of channel on silica were 0.95 eV off, against 0.57. Six conduction edges by internal photoemission were from 0.4 eV too low to 1.4 eV too high. These figures are from before hydrogen was tethered to the anions in the melt. The channel's gap, which the barrier for electrons subtracts, is unchecked, as are the density, the permittivity and the bonds.", "properties": {}}, "caveats": ["The barriers rest on the dipoles of the film's faces, which the potential and the assumed amount of hydrogen set, and the standard errors leave that out. The potential feels no long-range field, and nothing keeps a film unpolarised. So a stack's barriers are for the film's middle, between faces whose own can differ by 2 eV. An insulator that is grown on a sheet may meet it quite differently, and its screening of the sheet's gap isn't included.", "A stack has a gap if r²SCAN gives it over 0.3 eV at its one k-point. The others are averaged in, and the mean is unsound if they are the majority.", "By our own rule, a cell is partly crystallised if its cations' strongest Bragg peak is over half a perfect crystal's. Glassy ones have 0.15 to 0.4 of it, and some lie between.", "The hybrid's gaps of these glasses can miss those of real films by about 2 eV either way. Silica's is 9.9 eV against a measured 8.9 (Afanas'ev and Stesmans, 2000).", "The quick quench leaves defects in some films, such as molecules of water, or silicon with under four anions."], "this_stack": {"electron_barrier_ev": 0.062, "hole_barrier_ev": 3.866, "r2scan_gap_at_one_k_point_ev": 0.639}, "mean_of_all_stacks": {"electron_barrier_ev": 0.236, "hole_barrier_ev": 3.693, "percent_with_a_gap": 93.75}, "partly_crystallised": false, "strongest_bragg_peak_of_the_cations": 0.227, "closest_pair_across_without_hydrogen": {"atoms": "Te–O", "angstrom": 3.21}, "hydrogens_on_no_anion": 0, "oxygens_with_two_or_more_hydrogens": 0, "quench_ps": 14.4, "structure_from_learned_potential": {"lattice_angstrom": [[12.271, 0.0, 0.0], [-6.135, 10.627, 0.0], [0.0, 0.0, 25.887]], "sites_fractional": [["Mo", 0.1622, 0.6655, 0.0603], ["Te", 0.8273, 0.3308, 0.9908], ["Te", 0.8287, 0.3298, 0.1288], ["Mo", 0.3287, 0.9975, 0.0617], ["Te", 0.9945, 0.6649, 0.9914], ["Te", 0.995, 0.6633, 0.1302], ["Mo", 0.1612, 0.164, 0.0615], ["Te", 0.8291, 0.8314, 0.9914], ["Te", 0.8274, 0.8308, 0.1301], ["Mo", 0.3292, 0.4976, 0.0599], ["Te", 0.9953, 0.1629, 0.9911], ["Te", 0.9943, 0.1653, 0.1306], ["Mo", 0.4938, 0.8308, 0.0609], ["Te", 0.162, 0.498, 0.9908], ["Te", 0.163, 0.4978, 0.1284], ["Mo", 0.4942, 0.3304, 0.061], ["Te", 0.1628, 0.9972, 0.9923], ["Te", 0.1612, 0.9972, 0.131], ["Mo", 0.661, 0.6647, 0.0604], ["Te", 0.3276, 0.3291, 0.9911], ["Te", 0.3279, 0.3315, 0.1303], ["Mo", 0.8283, 0.998, 0.0609], ["Te", 0.4948, 0.665, 0.9907], ["Te", 0.4941, 0.664, 0.1299], ["Mo", 0.6604, 0.1638, 0.0604], ["Te", 0.3286, 0.8327, 0.9911], ["Te", 0.3274, 0.8298, 0.1309], ["Mo", 0.8276, 0.4978, 0.0605], ["Te", 0.4936, 0.1639, 0.9915], ["Te", 0.4957, 0.1647, 0.1307], ["Mo", 0.995, 0.8309, 0.0614], ["Te", 0.6602, 0.4967, 0.9915], ["Te", 0.6605, 0.4984, 0.1296], ["Mo", 0.9951, 0.3304, 0.0599], ["Te", 0.6609, 0.997, 0.9914], ["Te", 0.6609, 0.9979, 0.13], ["O", 0.3955, 0.5586, 0.5593], ["O", 0.2941, 0.299, 0.5775], ["O", 0.062, 0.6659, 0.6478], ["O", 0.1588, 0.7292, 0.4157], ["O", 0.4023, 0.0296, 0.6773], ["O", 0.3106, 0.9727, 0.2926], ["O", 0.8649, 0.9925, 0.3705], ["O", 0.96, 0.8497, 0.6746], ["O", 0.3128, 0.9906, 0.4888], ["O", 0.3774, 0.0272, 0.8835], ["O", 0.8699, 0.576, 0.8209], ["O", 0.0661, 0.2281, 0.3847], ["O", 0.971, 0.4745, 0.4499], ["Ti", 0.2809, 0.1583, 0.6072], ["O", 0.7236, 0.0734, 0.5323], ["O", 0.9076, 0.0029, 0.5658], ["O", 0.6338, 0.2036, 0.7204], ["O", 0.1795, 0.6654, 0.5196], ["O", 0.6211, 0.5226, 0.4194], ["O", 0.4462, 0.8366, 0.643], ["O", 0.6479, 0.6325, 0.5136], ["Ti", 0.5296, 0.1722, 0.3895], ["O", 0.7218, 0.5072, 0.6055], ["O", 0.498, 0.3262, 0.7578], ["Ti", 0.1377, 0.5894, 0.6879], ["Ti", 0.7165, 0.1628, 0.6685], ["Ta", 0.7319, 0.6796, 0.4503], ["O", 0.0963, 0.8134, 0.3441], ["O", 0.5325, 0.8713, 0.3486], ["Ta", 0.2947, 0.0657, 0.8393], ["Ta", 0.0115, 0.7698, 0.4186], ["O", 0.6467, 0.7522, 0.4126], ["Ta", 0.0773, 0.8215, 0.6313], ["Ti", 0.3945, 0.5449, 0.7315], ["O", 0.7021, 0.7328, 0.8231], ["O", 0.95, 0.1585, 0.4844], ["Ti", 0.0165, 0.3617, 0.2947], ["Ta", 0.2318, 0.4159, 0.5684], ["O", 0.1375, 0.0109, 0.6006], ["O", 0.8617, 0.2509, 0.3938], ["O", 0.8657, 0.1746, 0.6337], ["Ta", 0.2513, 0.1014, 0.4497], ["O", 0.0245, 0.4285, 0.2317], ["O", 0.4823, 0.9825, 0.5424], ["O", 0.0159, 0.4285, 0.697], ["Ta", 0.0351, 0.4931, 0.5145], ["Ti", 0.4417, 0.9223, 0.3089], ["O", 0.4016, 0.1224, 0.5817], ["O", 0.1321, 0.0697, 0.5025], ["O", 0.3949, 0.4439, 0.349], ["O", 0.0358, 0.6301, 0.2744], ["Ti", 0.2693, 0.8792, 0.7504], ["O", 0.4492, 0.4835, 0.6803], ["O", 0.3367, 0.0629, 0.3891], ["O", 0.5093, 0.9252, 0.2467], ["Ta", 0.9903, 0.9273, 0.5338], ["Ta", 0.7582, 0.6247, 0.7916], ["Ta", 0.128, 0.6652, 0.3359], ["O", 0.6768, 0.0036, 0.704], ["O", 0.1054, 0.2604, 0.6876], ["O", 0.5861, 0.8219, 0.5278], ["Ta", 0.6114, 0.5113, 0.6594], ["O", 0.6848, 0.5111, 0.3155], ["O", 0.138, 0.0305, 0.8719], ["O", 0.8663, 0.6426, 0.4552], ["O", 0.8667, 0.7749, 0.3832], ["O", 0.0668, 0.2597, 0.5844], ["O", 0.1587, 0.3497, 0.2979], ["O", 0.3015, 0.3607, 0.7627], ["O", 0.2938, 0.7553, 0.3174], ["O", 0.4256, 0.2219, 0.4754], ["O", 0.0978, 0.0687, 0.7537], ["O", 0.0424, 0.979, 0.2998], ["O", 0.3734, 0.0825, 0.7692], ["Ta", 0.2341, 0.2979, 0.35], ["O", 0.5597, 0.1027, 0.4544], ["O", 0.65, 0.2885, 0.5381], ["O", 0.8721, 0.7235, 0.2769], ["O", 0.087, 0.8249, 0.4841], ["O", 0.1568, 0.4323, 0.5087], ["Ta", 0.8605, 0.4055, 0.3876], ["Ta", 0.908, 0.1342, 0.414], ["O", 0.697, 0.3319, 0.4054], ["Ti", 0.0249, 0.3182, 0.6492], ["O", 0.9016, 0.195, 0.288], ["O", 0.183, 0.8913, 0.8036], ["O", 0.9661, 0.7875, 0.5746], ["O", 0.1679, 0.8973, 0.7007], ["Ti", 0.5626, 0.6755, 0.558], ["O", 0.4945, 0.2868, 0.3588], ["Ti", 0.6738, 0.8824, 0.3731], ["O", 0.4457, 0.5524, 0.8052], ["Ta", 0.7837, 0.4057, 0.5806], ["O", 0.1097, 0.9681, 0.4061], ["O", 0.849, 0.3959, 0.3136], ["O", 0.619, 0.4945, 0.8271], ["O", 0.2826, 0.5781, 0.7063], ["O", 0.251, 0.1752, 0.3165], ["O", 0.9314, 0.5942, 0.3676], ["O", 0.4125, 0.8396, 0.4627], ["O", 0.3666, 0.2486, 0.8483], ["O", 0.8746, 0.8522, 0.481], ["O", 0.5349, 0.7164, 0.7271], ["O", 0.6026, 0.098, 0.6227], ["Ta", 0.4814, 0.1977, 0.7121], ["O", 0.3002, 0.1861, 0.679], ["Ta", 0.888, 0.1495, 0.5546], ["Ta", 0.8476, 0.5587, 0.2909], ["O", 0.5422, 0.3313, 0.6589], ["O", 0.91, 0.3302, 0.5467], ["Ti", 0.5482, 0.4478, 0.3595], ["O", 0.9105, 0.7872, 0.7773], ["O", 0.9339, 0.5425, 0.5532], ["O", 0.543, 0.0878, 0.3392], ["O", 0.7077, 0.5757, 0.7206], ["O", 0.2434, 0.8665, 0.5998], ["O", 0.8005, 0.479, 0.2257], ["O", 0.2613, 0.242, 0.4187], ["Ta", 0.5242, 0.8566, 0.7084], ["O", 0.708, 0.9953, 0.433], ["O", 0.6191, 0.6498, 0.6194], ["O", 0.0771, 0.4921, 0.3493], ["Ti", 0.5898, 0.948, 0.4897], ["Ta", 0.4167, 0.965, 0.6124], ["Ta", 0.8805, 0.8541, 0.3192], ["O", 0.1772, 0.705, 0.739], ["O", 0.7267, 0.8433, 0.3056], ["Ti", 0.4487, 0.3874, 0.8093], ["Ti", 0.0335, 0.9012, 0.7366], ["O", 0.1601, 0.4793, 0.6175], ["Ta", 0.4979, 0.1451, 0.5135], ["Ta", 0.204, 0.9997, 0.3327], ["O", 0.4253, 0.8775, 0.7561], ["Ti", 0.2024, 0.2197, 0.7243], ["O", 0.7957, 0.3369, 0.641], ["Ta", 0.2531, 0.8112, 0.4776], ["H", 0.577, 0.9066, 0.2479], ["H", 0.0386, 0.5142, 0.2345], ["H", 0.9296, 0.1345, 0.2901], ["H", 0.797, 0.399, 0.2222], ["H", 0.7547, 0.8209, 0.8154], ["H", 0.9588, 0.6301, 0.8149], ["H", 0.0693, 0.9449, 0.8712], ["H", 0.5232, 0.6279, 0.8154]]}, "structure_after_r2scan": {"lattice_angstrom": [[12.271, 0.0, 0.0], [-6.135, 10.627, 0.0], [0.0, 0.0, 25.887]], "sites_fractional": [["Mo", 0.1707, 0.6754, 0.0513], ["Te", 0.8379, 0.3411, 0.9818], ["Te", 0.8368, 0.3407, 0.1196], ["Mo", 0.3413, 0.008, 0.0519], ["Te", 0.0047, 0.6755, 0.9815], ["Te", 0.0042, 0.673, 0.1217], ["Mo", 0.1706, 0.1763, 0.0521], ["Te", 0.84, 0.8425, 0.982], ["Te", 0.8364, 0.8408, 0.1212], ["Mo", 0.3405, 0.5082, 0.0506], ["Te", 0.0052, 0.1747, 0.9816], ["Te", 0.0046, 0.1751, 0.122], ["Mo", 0.5031, 0.8384, 0.0513], ["Te", 0.1714, 0.5079, 0.9823], ["Te", 0.1734, 0.5084, 0.1198], ["Mo", 0.5033, 0.3387, 0.0503], ["Te", 0.1713, 0.007, 0.9849], ["Te", 0.1722, 0.0078, 0.121], ["Mo", 0.6707, 0.676, 0.0505], ["Te", 0.337, 0.3397, 0.9811], ["Te", 0.3395, 0.3421, 0.1207], ["Mo", 0.8403, 0.0091, 0.0515], ["Te", 0.5048, 0.6746, 0.9806], ["Te", 0.5048, 0.6737, 0.1209], ["Mo", 0.6694, 0.1748, 0.051], ["Te", 0.338, 0.8406, 0.9819], ["Te", 0.3377, 0.8397, 0.1214], ["Mo", 0.8387, 0.509, 0.0509], ["Te", 0.504, 0.1728, 0.9805], ["Te", 0.5053, 0.1754, 0.1214], ["Mo", 0.0027, 0.8385, 0.0526], ["Te", 0.6712, 0.5081, 0.9811], ["Te", 0.6691, 0.5078, 0.1191], ["Mo", 0.0043, 0.3398, 0.0515], ["Te", 0.6712, 0.0073, 0.9825], ["Te", 0.6708, 0.0075, 0.1199], ["O", 0.3944, 0.5545, 0.563], ["O", 0.2867, 0.2922, 0.5784], ["O", 0.0479, 0.6509, 0.6455], ["O", 0.1632, 0.7298, 0.4198], ["O", 0.3956, 0.0182, 0.6815], ["O", 0.3172, 0.9755, 0.297], ["O", 0.8723, 0.9955, 0.3786], ["O", 0.9455, 0.8125, 0.6821], ["O", 0.3128, 0.9903, 0.4922], ["O", 0.3223, 0.9969, 0.8794], ["O", 0.8545, 0.5688, 0.8287], ["O", 0.0871, 0.2583, 0.3881], ["O", 0.9747, 0.4748, 0.4519], ["Ti", 0.2687, 0.1488, 0.6076], ["O", 0.7186, 0.0735, 0.5342], ["O", 0.9026, 0.0029, 0.567], ["O", 0.6263, 0.1972, 0.7222], ["O", 0.1807, 0.6612, 0.523], ["O", 0.6234, 0.5175, 0.4246], ["O", 0.4395, 0.8286, 0.6464], ["O", 0.6467, 0.6323, 0.5164], ["Ti", 0.5317, 0.1703, 0.3933], ["O", 0.7266, 0.5112, 0.611], ["O", 0.4933, 0.3191, 0.7606], ["Ti", 0.1405, 0.5848, 0.6815], ["Ti", 0.7093, 0.1561, 0.6707], ["Ta", 0.7323, 0.6782, 0.4529], ["O", 0.1018, 0.8148, 0.3473], ["O", 0.5353, 0.8661, 0.3496], ["Ta", 0.2552, 0.0496, 0.8346], ["Ta", 0.0127, 0.7675, 0.4215], ["O", 0.6476, 0.7462, 0.4126], ["Ta", 0.0604, 0.807, 0.6339], ["Ti", 0.3898, 0.5369, 0.7338], ["O", 0.6848, 0.7212, 0.8311], ["O", 0.9448, 0.1571, 0.4833], ["Ti", 0.0375, 0.3624, 0.3006], ["Ta", 0.2295, 0.4133, 0.5699], ["O", 0.1234, 0.0007, 0.6026], ["O", 0.8553, 0.2508, 0.3982], ["O", 0.859, 0.1685, 0.6336], ["Ta", 0.252, 0.0987, 0.454], ["O", 0.0363, 0.4188, 0.2366], ["O", 0.4743, 0.9767, 0.5462], ["O", 0.016, 0.4281, 0.697], ["Ta", 0.035, 0.4915, 0.5169], ["Ti", 0.4453, 0.92, 0.3114], ["O", 0.3933, 0.1151, 0.5864], ["O", 0.1307, 0.0677, 0.5055], ["O", 0.4119, 0.4508, 0.3523], ["O", 0.0398, 0.6282, 0.2772], ["Ti", 0.277, 0.8928, 0.7408], ["O", 0.448, 0.4797, 0.6818], ["O", 0.3409, 0.0636, 0.3936], ["O", 0.5109, 0.9277, 0.2489], ["Ta", 0.9854, 0.9256, 0.5367], ["Ta", 0.7462, 0.6197, 0.7991], ["Ta", 0.1293, 0.6649, 0.3388], ["O", 0.6746, 0.9988, 0.7043], ["O", 0.0939, 0.2494, 0.6885], ["O", 0.5835, 0.8195, 0.5324], ["Ta", 0.6131, 0.5142, 0.6638], ["O", 0.6936, 0.5159, 0.3182], ["O", 0.0933, 0.0108, 0.8605], ["O", 0.8666, 0.6405, 0.4579], ["O", 0.8704, 0.7758, 0.3867], ["O", 0.0627, 0.2591, 0.5866], ["O", 0.1816, 0.3564, 0.2991], ["O", 0.2946, 0.3499, 0.762], ["O", 0.2954, 0.7556, 0.3207], ["O", 0.4223, 0.2218, 0.4835], ["O", 0.0971, 0.0593, 0.7544], ["O", 0.05, 0.9838, 0.3047], ["O", 0.3571, 0.0788, 0.7676], ["Ta", 0.253, 0.3053, 0.3528], ["O", 0.5595, 0.1053, 0.4596], ["O", 0.6468, 0.2884, 0.5438], ["O", 0.8803, 0.7273, 0.2813], ["O", 0.0868, 0.8212, 0.4878], ["O", 0.1559, 0.4275, 0.5099], ["Ta", 0.8594, 0.4076, 0.3902], ["Ta", 0.9271, 0.1509, 0.4113], ["O", 0.6972, 0.337, 0.4097], ["Ti", 0.0151, 0.3114, 0.6503], ["O", 0.9128, 0.1947, 0.3068], ["O", 0.159, 0.8804, 0.7905], ["O", 0.9521, 0.7822, 0.5762], ["O", 0.1649, 0.9035, 0.6949], ["Ti", 0.5619, 0.674, 0.5616], ["O", 0.4985, 0.2842, 0.3603], ["Ti", 0.677, 0.8826, 0.3762], ["O", 0.4297, 0.5386, 0.8086], ["Ta", 0.7833, 0.407, 0.5847], ["O", 0.1134, 0.9676, 0.4096], ["O", 0.8426, 0.3997, 0.317], ["O", 0.6028, 0.4833, 0.8316], ["O", 0.2715, 0.5551, 0.707], ["O", 0.2616, 0.1782, 0.3193], ["O", 0.9414, 0.5988, 0.3717], ["O", 0.4116, 0.8385, 0.4652], ["O", 0.344, 0.2331, 0.8469], ["O", 0.8713, 0.8506, 0.4831], ["O", 0.5247, 0.71, 0.7318], ["O", 0.5941, 0.095, 0.6257], ["Ta", 0.4766, 0.1974, 0.713], ["O", 0.2969, 0.1828, 0.6781], ["Ta", 0.8842, 0.1495, 0.5542], ["Ta", 0.8525, 0.5566, 0.2884], ["O", 0.5435, 0.3324, 0.6618], ["O", 0.9083, 0.3276, 0.5485], ["Ti", 0.5611, 0.4476, 0.3626], ["O", 0.8944, 0.7819, 0.7824], ["O", 0.9303, 0.5396, 0.5532], ["O", 0.5469, 0.0838, 0.3448], ["O", 0.698, 0.5722, 0.7269], ["O", 0.2355, 0.8569, 0.6015], ["O", 0.8039, 0.4919, 0.2228], ["O", 0.2656, 0.2398, 0.4213], ["Ta", 0.5209, 0.8534, 0.7118], ["O", 0.6908, 0.9816, 0.4361], ["O", 0.6207, 0.6532, 0.6233], ["O", 0.0776, 0.4882, 0.3511], ["Ti", 0.5861, 0.9444, 0.492], ["Ta", 0.4063, 0.953, 0.6152], ["Ta", 0.8883, 0.8566, 0.3225], ["O", 0.202, 0.7207, 0.7247], ["O", 0.7394, 0.8551, 0.3089], ["Ti", 0.4365, 0.376, 0.8125], ["Ti", 0.031, 0.8862, 0.7444], ["O", 0.1555, 0.4816, 0.6167], ["Ta", 0.4962, 0.1439, 0.5191], ["Ta", 0.2098, 0.0018, 0.3361], ["O", 0.4302, 0.8876, 0.7582], ["Ti", 0.1944, 0.2106, 0.7241], ["O", 0.7963, 0.3336, 0.6436], ["Ta", 0.2526, 0.8093, 0.4821], ["H", 0.571, 0.8989, 0.2449], ["H", 0.0616, 0.5078, 0.2354], ["H", 0.9, 0.1355, 0.2798], ["H", 0.8089, 0.4286, 0.202], ["H", 0.7423, 0.8106, 0.8294], ["H", 0.9433, 0.6241, 0.8335], ["H", 0.0674, 0.9757, 0.8947], ["H", 0.5033, 0.6136, 0.822]]}, "definitions": "The barrier for holes is the channel's valence edge less the insulator's, and that for electrons is the insulator's conduction edge less the channel's. By our own rule, the glass's valence edge passes over one filled level for every 20 anions, which in oxides usually puts it 0.2 to 0.7 eV under the highest, and with nitrogen can put it further. Its conduction edge passes over up to as many empty levels that are spread over fewer than ten atoms.", "run_times": ["r²SCAN and HSE06 on the channel in our DFT code, 2 runs (3 to 12 atoms): 17 to 235 s each on 16 vCPUs (AMD EPYC, Intel Xeon).", "melt, quench and vibrations of the glass with PET-MAD, 6 runs (99 atoms): 1,526 to 2,087 s each on 4 vCPUs (AMD EPYC).", "r²SCAN relaxation of the glass in our DFT code, 6 runs (99 atoms): 142 to 1,364 s each on 16 vCPUs (AMD EPYC, Intel Xeon).", "levels of the glass in our DFT code, once with HSE06 and twice with dielectric-dependent PBE0, 6 runs (99 atoms): 264 to 452 s each on 16 vCPUs (AMD EPYC, Intel Xeon).", "melt and quench of the film with PET-MAD, 16 runs (144 atoms): 1,067 to 2,737 s each on 4 vCPUs (AMD EPYC, Intel Xeon).", "relaxation of the sheet on the film with PET-MAD and D3, 16 runs (180 atoms): 475 to 878 s each on 4 vCPUs (AMD EPYC).", "r²SCAN+rVV10 relaxation of the stack in our DFT code, 16 runs (180 atoms): 129 to 225 s each on 16 vCPUs (AMD EPYC, Intel Xeon)."]}